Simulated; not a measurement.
{"material": "amorphous Al₀.₆Hf₀.₄O₁.₇ on SiGe", "family": "amorphous insulators on silicon, germanium and other cubic channels", "design": {"channel": "SiGe", "host": "Al", "guest": "Hf", "share": 0.4, "nitrogen": 0}, "what": "one cell of amorphous Al₀.₆Hf₀.₄O₁.₇", "formula": "Al24Hf16O68", "method": "Quenched from the melt with the learned potential PET-MAD, which also gave the vibrations, and relaxed with its cell in r²SCAN (our DFT code). The gap with vibrations is from one snapshot, so its difference from the gap at rest is noisy. A gap is at Γ. It passes over one filled level for every 20 anions, and up to as many empty ones that are spread over fewer than ten atoms. The optical permittivity is from r²SCAN in VASP.", "check_against_measurements": {"summary": "This method failed its check, against internal photoemission from one group on 12 channels and photoemission from seven groups on silicon. Between channels, a change in the insulator's conduction edge over the channel's valence edge was 0.68 eV off (root mean square), where 0.5 was allowed and predicting no change gives 0.70. A change of insulator was 0.69 eV off for electrons, against 0.64, and 0.87 for holes, against 0.92. Without silica, both were about twice as far off as predicting no change. Against internal photoemission, the conduction edges of insulators other than silica lay 0.5 eV too low on silicon, on average, and 0.5 eV too high on germanium. Barriers for holes were 0.7 eV too high on average, and Al₂O₃'s and HfO₂'s on silicon 0.9 to 2.3 eV too high. Nine of the alloy channels weren't compared, SiGe among them. The channel's gap, which the barrier for electrons subtracts, is unchecked, as are the density, the permittivity and the bonds.", "properties": {}}, "caveats": ["By our own rule, a cell is partly crystallised if its cations' strongest Bragg peak is over half a perfect crystal's. Glassy ones have 0.15 to 0.4 of it, and some lie between.", "The hybrid's gaps of these glasses can miss those of real films by about 2 eV either way. Silica's is 9.9 eV against a measured 8.9 (Afanas'ev and Stesmans, 2000)."], "quench_ps": 13.8, "partly_crystallised": false, "density_g_cm3": 5.74, "optical_permittivity_zz": 3.235, "gap_ev": {"r2scan": 4.45, "hse06": 5.505, "dielectric_dependent_pbe0": 6.828, "dielectric_dependent_pbe0_with_vibrations": 6.838}, "cations": {"Al": {"anions_around": 4.417, "median_bond_angstrom": 1.805}, "Hf": {"anions_around": 6.375, "median_bond_angstrom": 2.114}}, "largest_force_left_ev_angstrom": 0.033, "structure_from_learned_potential": {"lattice_angstrom": [[10.988, 0.0, 0.0], [0.0, 10.988, 0.0], [0.0, 0.0, 10.988]], "sites_fractional": [["O", 0.5756, 0.9719, 0.0114], ["O", 0.814, 0.4426, 0.7057], ["Al", 0.2368, 0.4485, 0.2026], ["O", 0.7999, 0.7019, 0.8806], ["O", 0.788, 0.9302, 0.3009], ["O", 0.3734, 0.3782, 0.6375], ["O", 0.7437, 0.3449, 0.0847], ["O", 0.8336, 0.03, 0.9341], ["O", 0.3708, 0.1564, 0.9874], ["Al", 0.155, 0.5906, 0.5688], ["O", 0.0081, 0.6216, 0.0608], ["Hf", 0.8853, 0.7354, 0.7038], ["O", 0.2041, 0.6913, 0.4567], ["Hf", 0.1352, 0.6138, 0.8397], ["O", 0.8197, 0.8976, 0.7506], ["Hf", 0.8255, 0.9802, 0.4818], ["O", 0.6045, 0.4669, 0.5215], ["Hf", 0.4069, 0.6643, 0.8254], ["Hf", 0.7286, 0.4889, 0.3679], ["O", 0.133, 0.4432, 0.5154], ["O", 0.0313, 0.6391, 0.6574], ["O", 0.7604, 0.1476, 0.444], ["Hf", 0.7153, 0.8773, 0.9067], ["Al", 0.9928, 0.5963, 0.2187], ["Hf", 0.2001, 0.3579, 0.6771], ["Al", 0.3977, 0.9534, 0.3172], ["O", 0.1551, 0.9096, 0.01], ["O", 0.8886, 0.0842, 0.6189], ["Hf", 0.5737, 0.8596, 0.6594], ["O", 0.2044, 0.3601, 0.0674], ["Al", 0.1899, 0.9585, 0.1511], ["Al", 0.8867, 0.0455, 0.7789], ["Hf", 0.8441, 0.2868, 0.6142], ["Al", 0.0376, 0.3699, 0.3977], ["Al", 0.1432, 0.9, 0.8564], ["O", 0.929, 0.8331, 0.5422], ["O", 0.2329, 0.7743, 0.7865], ["O", 0.2446, 0.5556, 0.6974], ["O", 0.3678, 0.9468, 0.1555], ["Al", 0.0618, 0.1352, 0.286], ["O", 0.0172, 0.7704, 0.8602], ["O", 0.3301, 0.3223, 0.252], ["Hf", 0.6703, 0.1369, 0.2866], ["Al", 0.3038, 0.8743, 0.6692], ["O", 0.5309, 0.5371, 0.8045], ["O", 0.5759, 0.7649, 0.1634], ["O", 0.571, 0.7919, 0.8326], ["Al", 0.3862, 0.1122, 0.5712], ["Al", 0.4785, 0.8633, 0.0764], ["O", 0.7122, 0.6953, 0.6464], ["Al", 0.299, 0.721, 0.3317], ["O", 0.6628, 0.321, 0.3075], ["O", 0.6368, 0.2716, 0.6493], ["Al", 0.8688, 0.9656, 0.1598], ["O", 0.8652, 0.4976, 0.2327], ["O", 0.0808, 0.4393, 0.8262], ["O", 0.4371, 0.7968, 0.3629], ["O", 0.4292, 0.9622, 0.598], ["Hf", 0.7996, 0.2077, 0.9698], ["Al", 0.3051, 0.2199, 0.3756], ["O", 0.3221, 0.0623, 0.4038], ["O", 0.1955, 0.2435, 0.8423], ["O", 0.9629, 0.2999, 0.0191], ["O", 0.0195, 0.0271, 0.424], ["O", 0.6012, 0.5213, 0.2288], ["O", 0.1783, 0.913, 0.571], ["Al", 0.2982, 0.2332, 0.1124], ["Al", 0.5089, 0.3401, 0.5668], ["O", 0.6194, 0.2004, 0.9142], ["O", 0.963, 0.2656, 0.2695], ["O", 0.277, 0.9863, 0.7951], ["O", 0.88, 0.3975, 0.4608], ["O", 0.0972, 0.4789, 0.2735], ["Al", 0.8903, 0.3562, 0.1583], ["O", 0.6306, 0.0091, 0.7546], ["Al", 0.921, 0.7297, 0.9863], ["Al", 0.5252, 0.1249, 0.02], ["O", 0.4201, 0.7519, 0.6583], ["Al", 0.5955, 0.3651, 0.1588], ["O", 0.2804, 0.5784, 0.9332], ["Al", 0.5924, 0.1632, 0.7592], ["O", 0.241, 0.1725, 0.6109], ["O", 0.5405, 0.2034, 0.1564], ["O", 0.0454, 0.0099, 0.772], ["O", 0.2133, 0.8563, 0.2881], ["Hf", 0.6347, 0.812, 0.3318], ["O", 0.8431, 0.2092, 0.7943], ["O", 0.8349, 0.84, 0.0653], ["Hf", 0.4735, 0.5947, 0.1191], ["O", 0.7862, 0.1086, 0.1448], ["O", 0.2037, 0.1236, 0.1859], ["O", 0.668, 0.8922, 0.5048], ["O", 0.1444, 0.2383, 0.3921], ["Hf", 0.0844, 0.0801, 0.6005], ["O", 0.446, 0.2303, 0.4686], ["O", 0.0281, 0.2629, 0.6262], ["Al", 0.1031, 0.3336, 0.9421], ["O", 0.3204, 0.5925, 0.2284], ["O", 0.4262, 0.7341, 0.0005], ["Al", 0.3135, 0.1352, 0.8332], ["O", 0.5542, 0.9964, 0.309], ["O", 0.4768, 0.4284, 0.064], ["O", 0.4361, 0.1618, 0.7313], ["Hf", 0.6624, 0.5292, 0.6865], ["O", 0.9966, 0.723, 0.3104], ["O", 0.0196, 0.0005, 0.1963], ["Hf", 0.0756, 0.8358, 0.423], ["O", 0.7189, 0.6672, 0.3859]]}, "structure_after_r2scan": {"lattice_angstrom": [[10.798, 0.09, 0.013], [0.09, 11.059, -0.026], [0.013, -0.026, 11.124]], "sites_fractional": [["O", 0.5785, 0.972, 0.0153], ["O", 0.8126, 0.4488, 0.703], ["Al", 0.2393, 0.4468, 0.2035], ["O", 0.8035, 0.7068, 0.8825], ["O", 0.7914, 0.9229, 0.3003], ["O", 0.3728, 0.3739, 0.6329], ["O", 0.7389, 0.3385, 0.0887], ["O", 0.8374, 0.0318, 0.9305], ["O", 0.3666, 0.15, 0.9847], ["Al", 0.1568, 0.5862, 0.5647], ["O", 0.0081, 0.6226, 0.0679], ["Hf", 0.8867, 0.737, 0.7046], ["O", 0.2072, 0.6874, 0.4557], ["Hf", 0.1438, 0.6135, 0.835], ["O", 0.8182, 0.8981, 0.7496], ["Hf", 0.8248, 0.9834, 0.4763], ["O", 0.6006, 0.4648, 0.5176], ["Hf", 0.4176, 0.6784, 0.8285], ["Hf", 0.7218, 0.485, 0.3634], ["O", 0.1286, 0.4401, 0.5153], ["O", 0.0337, 0.6423, 0.6526], ["O", 0.7519, 0.1448, 0.4355], ["Hf", 0.7208, 0.8804, 0.91], ["Al", 0.9908, 0.5944, 0.2222], ["Hf", 0.1974, 0.3563, 0.6779], ["Al", 0.3915, 0.9507, 0.3193], ["O", 0.1572, 0.9148, 0.0072], ["O", 0.8845, 0.087, 0.6157], ["Hf", 0.5832, 0.8656, 0.6617], ["O", 0.2109, 0.3563, 0.0704], ["Al", 0.1902, 0.9612, 0.1491], ["Al", 0.8817, 0.0473, 0.774], ["Hf", 0.8436, 0.2917, 0.6171], ["Al", 0.0359, 0.3682, 0.3955], ["Al", 0.145, 0.901, 0.8551], ["O", 0.928, 0.8372, 0.5448], ["O", 0.2392, 0.7747, 0.7833], ["O", 0.2444, 0.5506, 0.6928], ["O", 0.3668, 0.9451, 0.1585], ["Al", 0.0637, 0.1351, 0.286], ["O", 0.0228, 0.7685, 0.8616], ["O", 0.3289, 0.3231, 0.2614], ["Hf", 0.6587, 0.1382, 0.2845], ["Al", 0.3087, 0.8743, 0.6673], ["O", 0.5377, 0.5439, 0.808], ["O", 0.579, 0.7637, 0.167], ["O", 0.5733, 0.8008, 0.8345], ["Al", 0.3883, 0.1118, 0.5728], ["Al", 0.4831, 0.8649, 0.0831], ["O", 0.7125, 0.6972, 0.6479], ["Al", 0.2988, 0.7194, 0.3297], ["O", 0.6464, 0.3206, 0.3058], ["O", 0.6377, 0.2729, 0.6491], ["Al", 0.8681, 0.9659, 0.1625], ["O", 0.8627, 0.4947, 0.2323], ["O", 0.0843, 0.4426, 0.8329], ["O", 0.4361, 0.7962, 0.3637], ["O", 0.4337, 0.9632, 0.5994], ["Hf", 0.8017, 0.2065, 0.9701], ["Al", 0.3036, 0.217, 0.3784], ["O", 0.3197, 0.0606, 0.4085], ["O", 0.1943, 0.2439, 0.8403], ["O", 0.9638, 0.3018, 0.018], ["O", 0.0191, 0.0243, 0.4221], ["O", 0.6011, 0.5216, 0.2201], ["O", 0.1804, 0.9106, 0.5706], ["Al", 0.3138, 0.2313, 0.1192], ["Al", 0.5097, 0.3373, 0.5624], ["O", 0.6176, 0.2022, 0.9169], ["O", 0.9624, 0.265, 0.2664], ["O", 0.2788, 0.9855, 0.7924], ["O", 0.876, 0.3923, 0.459], ["O", 0.0971, 0.476, 0.2756], ["Al", 0.8896, 0.3549, 0.1568], ["O", 0.635, 0.0166, 0.7553], ["Al", 0.926, 0.7299, 0.9878], ["Al", 0.5235, 0.1225, 0.0169], ["O", 0.431, 0.7538, 0.6583], ["Al", 0.5869, 0.3649, 0.1579], ["O", 0.2906, 0.5847, 0.9305], ["Al", 0.5941, 0.1689, 0.7617], ["O", 0.2399, 0.1708, 0.6117], ["O", 0.5187, 0.204, 0.1532], ["O", 0.0434, 0.0076, 0.7674], ["O", 0.2114, 0.8563, 0.2888], ["Hf", 0.6351, 0.8103, 0.3339], ["O", 0.8372, 0.2106, 0.7942], ["O", 0.8401, 0.844, 0.0643], ["Hf", 0.4708, 0.5956, 0.113], ["O", 0.7775, 0.1042, 0.144], ["O", 0.2105, 0.1249, 0.1911], ["O", 0.6695, 0.8922, 0.5032], ["O", 0.1399, 0.2343, 0.3971], ["Hf", 0.0844, 0.0774, 0.5982], ["O", 0.4497, 0.2242, 0.4681], ["O", 0.027, 0.2622, 0.6315], ["Al", 0.1089, 0.3349, 0.9455], ["O", 0.319, 0.5931, 0.2257], ["O", 0.4306, 0.7411, 0.0027], ["Al", 0.3126, 0.1334, 0.8326], ["O", 0.5506, 0.9949, 0.3079], ["O", 0.4657, 0.4269, 0.0665], ["O", 0.436, 0.1627, 0.7322], ["Hf", 0.6575, 0.5329, 0.679], ["O", 0.9951, 0.7178, 0.317], ["O", 0.0208, 0.005, 0.194], ["Hf", 0.075, 0.8314, 0.4269], ["O", 0.7098, 0.6603, 0.3894]]}, "run_times": ["r²SCAN and HSE06 on the channel's crystal in our DFT code (8 atoms): 40 s on 16 vCPUs (AMD EPYC).", "melt, quench and vibrations of the glass with PET-MAD, 6 runs (108 atoms): 1,012 to 2,528 s each on 4 vCPUs (AMD EPYC, Intel Xeon).", "r²SCAN relaxation of the glass in our DFT code, 6 runs (108 atoms): 90 to 277 s each on 16 vCPUs (AMD EPYC, Intel Xeon).", "levels of the glass in our DFT code, once with HSE06 and twice with dielectric-dependent PBE0, 6 runs (108 atoms): 257 to 540 s each on 16 vCPUs (AMD EPYC, Intel Xeon).", "melt and quench of the insulator on the channel with PET-MAD, 10 runs (239 atoms): 541 to 3,159 s each on 16 vCPUs (AMD EPYC, Intel Xeon).", "r²SCAN relaxation of the stack in our DFT code, 10 runs (239 atoms): 146 to 323 s each on 16 vCPUs (AMD EPYC, Intel Xeon)."]}